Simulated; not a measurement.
{"formula": "Hf4Fe2In5", "space_group": "P2/m", "property": "magnetic ground state among collinear orders", "method": {"name": "r²SCAN", "program": "dft", "known_error": "On metals of V to Ni other than oxides and halides in our tests, it told rightly whether a magnet has a net moment or is an antiferromagnet in 82 of 96, made strong magnets' net moments 14% too large on average, and gave moments to 13 of 22 that have no magnetic order. Its competing phases and elements may have used any of our builds. Put on one zero, their energies agreed within 0.13 meV per atom in nine of ten, but about one magnetic run in fifty ended in another state."}, "notes": ["The moments are spins alone, and a site's is that within a sphere whose radius is about 0.4 of its atom's shortest bond.", "A label such as Hf1 counts that element's sites, in the structure's order.", "The values with spin–orbit coupling rest on a further run, with no atom moved and the spins started along c. All the others leave it out.", "The polarisation is averaged over about 0.1 eV.", "Moments that are too large can reverse the polarisation's sign, as they do in iron.", "r²SCAN puts the magnetic metals Cr, Fe and Co too low in energy beside many of their compounds, so one that has been made can seem unstable, most of all where that element is among its competing phases.", "In our tests r²SCAN made most magnetic metals' net moments too large, a few by over half. A weak moment can be several times too large, and even a large one may not be real."], "caution": "Some of these results are doubtful; see the notes after them.", "values": {"magnetic_order": "ferromagnetic", "kind_of_order_is_decided_in_this_method": true, "net_moment_μB_per_formula_unit": 1.78, "magnetisation_T": 0.094, "site_moments_μB": {"Hf1": -0.16, "Hf2": -0.12, "Fe": 1.49}, "spin_polarisation_at_fermi_level_percent": 18, "with_spin_orbit": {"sizes_of_spin_moments_μB": {"Hf": 0.14, "Fe": 1.47}, "net_spin_moment_μB_per_formula_unit": 1.7}, "without_it_on_the_same_k_points": {"sizes_of_spin_moments_μB": {"Hf": 0.15, "Fe": 1.47}, "net_spin_moment_μB_per_formula_unit": 1.68}, "list_of_orders": [{"order": "parallel spins", "energy_meV_per_magnetic_atom": 0}, {"order": "spins opposed in none of the Fe–Fe pairs at 2.55 Å, none at 3.27 Å, all at 6.83 Å and none at 7.00 Å", "energy_meV_per_magnetic_atom": 5.9}, {"order": "spins opposed in none of the Fe–Fe pairs at 2.55 Å, none at 3.27 Å, none at 6.83 Å and all at 7.00 Å", "energy_meV_per_magnetic_atom": 8.8}, {"order": "spins opposed in none of the Fe–Fe pairs at 2.55 Å, none at 3.27 Å, all at 6.83 Å and all at 7.00 Å", "energy_meV_per_magnetic_atom": 11.6}, {"order": "spins opposed in all of the Fe–Fe pairs at 2.55 Å, none at 3.27 Å, none at 6.83 Å and none at 7.00 Å", "energy_meV_per_magnetic_atom": 140}]}, "structure": {"cell": {"a": 7.515, "b": 3.267, "c": 9.037, "beta": 94.84}, "sites": [["Hf", "2m", 0.3009, 0, 0.5632], ["Hf", "2m", 0.3133, 0, 0.1593], ["Fe", "2n", 0.4246, 0.5, 0.3681], ["In", "1b", 0, 0.5, 0], ["In", "2n", 0.0408, 0.5, 0.3348], ["In", "2n", 0.3477, 0.5, 0.8617]], "relaxed_in": "r²SCAN", "starting_structure": "a calculated one, made by putting other elements into a structure from the Materials Project or the Crystallography Open Database and relaxing it with the learned potential PET-OMat"}, "ground_state": {"method": "r²SCAN", "program": "dft", "energy_above_hull_meV_per_atom": 7}, "notes_on_the_results": {"notes": ["By their coarse meshes of k-points, the list's energies can be several meV off.", "This is the lowest state found from 23 collinear starts. The list's distances and energies, per Fe, are from rougher runs with fewer k-points, on the structure relaxed from parallel spins. With the two compared states relaxed and with the full k-points, the best other state lies 6.8 meV per Fe higher. The list leaves out further states, from +58 up."]}}